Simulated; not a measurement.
{"formula": "TlAgSbBr5", "space_group": "C2/c", "property": "Bader charges", "method": {"name": "r²SCAN+rVV10, with Bader's analysis of the density", "program": "our DFT code", "known_error": "In our tests on over 100 crystals, our DFT code's and VASP's mean charges of an element differed by 0.01 e in the median, and by about 0.3 e at most, in perchlorates, where our DFT code's match a calculation with all the electrons."}, "notes": ["A Bader charge is not an oxidation state: in a salt it's usually smaller, and in an alloy it also counts how the atoms share the space.", "Our own script averages the atoms' charges, and gives any maximum of the density on a bond between two like atoms of a non-metal or metalloid to those atoms.", "The values leave out spin–orbit coupling.", "The remaining notes are on the crystal's structure and ground state.", "r²SCAN+rVV10 puts Cu's and Ag's filled d levels too high, so such a compound's gap is typically 1 to 2 eV too narrow, and can close.", "With spin–orbit coupling a gap in r²SCAN+rVV10 is usually too narrow, so it needn't be nearer the real one than the gap without."], "caution": "The crystal's structure or ground state is in some doubt; see the notes after the results.", "structure": {"cell": {"a": 8.804, "b": 12.2, "c": 10.072, "beta": 106.76}, "sites": [["Tl", "4e", 0, 0.3799, 0.25], ["Ag", "4e", 0, 0.6578, 0.25], ["Sb", "4a", 0, 0, 0], ["Br", "4e", 0, 0.103, 0.25], ["Br", "8f", 0.1351, 0.1968, 0.6164], ["Br", "8f", 0.1914, 0.4237, 0.984]], "relaxed_in": "r²SCAN+rVV10", "starting_structure": "a calculated one from the Alexandria database"}, "values": {"mean_charges_e": {"Tl": 0.71, "Ag": 0.5, "Sb": 1.43, "Br": -0.53}, "mean_basin_volumes_Å3": {"Tl": 32.2, "Ag": 23.6, "Sb": 20.7, "Br": 36.5}}, "ground_state": {"method": "r²SCAN+rVV10", "program": "our DFT code", "energy_above_hull_meV_per_atom": 58, "magnetic_order": "none"}, "notes_on_the_results": {"notes": ["The remaining notes are on the crystal's structure and ground state.", "The crystal's relaxation moved far from the starting structure."]}, "run_times": {"this_property": ["Our DFT code, r²SCAN+rVV10 single point with Bader charges (16 atoms, 84 k-points): 20 s on 16 vCPUs (Intel Xeon)."]}}